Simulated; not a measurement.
{"formula": "Ca2InGe2", "space_group": "P4/mbm", "property": "optical response and colour of a metal", "method": {"name": "r²SCAN", "program": "dft", "known_error": "In our tests on 21 metals, its reflectance near 633 nm missed the measured one by 4 percentage points in the median, but by 19 to 28 in copper, TiN and AuAl₂, and in an earlier test by 38 in VN."}, "notes": ["The spectrum is that of independent particles, without local fields or spin–orbit coupling. The free electrons' damping isn't calculated, but taken as 0.1 eV. The transitions between bands are smeared by 0.1 eV, and their lifetimes, which would smooth peaks and dips, are left out.", "A reflectance is a flat surface's at normal incidence, and the colour is that of its mirror reflection in daylight. They and ε are means over polarisations. The film is free-standing and has that mean ε, and the sunlight is AM1.5G. The sphere is far smaller than the wavelength, and a value for a range is a mean over photon energy. The dip is the lowest clear local minimum from 390 to 750 nm, and its place is only rough.", "The lowest plasmon is taken as the first energy at which ε₁ rises through zero with an ε₂ under 2, or under 5 if that zero is sharp. The strongest peak of energy loss can lie far higher. Over 8 eV ε₁ often grazes zero, so the plasmon can be many eV wide, and another zero could have counted. Its energy hasn't been tested against measurement."], "structure": {"cell": {"a": 7.283, "c": 4.528}, "sites": [["Ca", "4g", 0.1746, 0.6746, 0], ["In", "2b", 0, 0, 0.5], ["Ge", "4h", 0.3779, 0.8779, 0.5]], "relaxed_in": "r²SCAN", "starting_structure": "a calculated one from the Alexandria database"}, "values": {"unscreened_plasma_energy_of_free_electrons_eV": 3.76, "least_unscreened_plasma_energy_over_polarisations_eV": 3.07, "polarisation_of_plasmon_and_onset": "across c", "lowest_plasmon_eV": 12.69, "interband_onset_eV": null, "reflectance_percent": {"450 nm": 49, "550 nm": 48, "633 nm": 49, "650 nm": 50}, "permittivity_at_633_nm": {"ε1": -0.73, "ε2": 19}, "dip_in_reflectance": {"wavelength_nm": 580, "reflectance_percent": 46}, "interband_ε2": {"0.5 eV": 24, "0.75 eV": 30, "1 eV": 24, "1.25 eV": 29, "1.5 eV": 20, "2 eV": 18, "3 eV": 14, "5 eV": 6.0}, "plasmonic_quality_−ε1/ε2_at_633_nm": 0.04, "colour_CIELAB": {"L*": 75, "a*": 0, "b*": -2, "C*": 2}, "sunlight_absorbed_by_an_opaque_piece_percent": 47, "daylight_through_a_10_nm_film_percent": 26, "width_of_hyperbolic_range_eV": 0.16, "absorption_of_a_small_sphere_in_water_um2_per_um3": {"400 to 700 nm": 15, "700 to 1350 nm": 6.8}, "mean_interband_ε2_from_800_to_2500_nm": 26}, "ground_state": {"method": "r²SCAN", "program": "dft", "energy_above_hull_meV_per_atom": 28, "magnetic_order": "none"}, "notes_on_the_results": {"notes": ["The free electrons' plasma energy is 3.76 eV (4.1 across c and 3.1 along c). The plasmon is given for light polarised across c, where the crystal conducts best. That polarisation's ε₁ first rises through zero at 0.88 eV, but with an ε₂ of 27 that is too damped to count as a plasmon. The lowest zero that is sharp, or has little loss, is the plasmon at 12.69 eV.", "Up to 8 eV, the mean ε₂ of the transitions between bands has a local peak of 30 at 0.8 eV. For light polarised across c, the ε₂ of the transitions between bands is already over 1 at 0.3 eV, the lowest energy that is looked at, so no onset is given. A clear window, in which it stays under 1 just above the plasmon, is looked for only where the plasmon lies under 5 eV.", "At 633 nm, by axis, ε is −2.0 + 26i across c and 1.7 + 6.0i along c. Depending on the polarisation, it reflects 59% across c and 29% along c, a contrast of 30 points.", "The absorption of a small sphere of it in water has no strong, clear peak between 0.5 and 5 eV, but rises to 104 μm² per μm³ by 5 eV. The sphere's plasmon needs ε₁ near −3.5 and a small ε₂.", "From 3.64 eV to 3.80 eV the crystal is hyperbolic: ε₁ is negative for one polarisation and positive for another, and in both larger in size than ε₂. The loss matters least at 3.78 eV, where ε is −9.3 + 8.5i across c and 7.9 + 7.2i along c. Its lower end is set by the negative ε₁, and just beyond it ε is −10 + 10i across c. Its upper end is set by the positive ε₁, and just beyond it ε is 7.8 + 7.9i along c."]}, "run_times": {"this_property": ["r²SCAN single point with independent-particle optics (10 atoms, 250 k-points, 88 empty bands, k·p interpolation between the k-points): 21 min on 4 vCPUs (AMD EPYC)."]}}